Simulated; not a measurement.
{"formula": "RuP3O9", "space_group": "P2_1/c", "property": "Mössbauer parameters", "of": {"nucleus": "99Ru"}, "method": {"name": "r²SCAN", "program": "dft", "known_error": "In our tests its isomer shifts missed 11 measured ones by 0.06 mm/s on average, of a range of 1.9."}, "notes": ["The parameters are for atoms at rest. Velocities are for the γ ray of 89.4 keV. The coupling is eQVzz, for the excited level's tabulated quadrupole moment Q of +231 mb (Stone, IAEA, INDC(NDS)-0833, 2021).", "The hyperfine field rests on the calculated magnetic order, leaves out its orbital and dipolar parts, which can be as large, and isn't given as a value. In our tests on two oxides, with parallel spins, it was 0.9 and 2.9 times the measured one.", "The isomer shift is against Ru metal, from the density at the nucleus by a straight line that is fitted to the measured shifts of 11 sites. Four of those are complex ions, which we calculated in salts of our own choice. We haven't compared this nucleus's calculated couplings with measured ones.", "The gradients are those of the magnetic state, whose order, uneven filling of the orbitals or slight distortion can give a site a gradient or an asymmetry that the structure's symmetry forbids.", "The gradient at Ru depends on how its open d shell is filled, which spin–orbit coupling, left out here, can change. In our tests on four salts of Fe with nearly degenerate d orbitals, the splittings were mostly 1.6 to 3 times too large.", "The remaining notes are on the crystal's structure and ground state.", "A real form can lie above another if it is made at high pressure or temperature. DFT can also misrank two forms, as r²SCAN puts rutile above anatase, and hcp Co above bcc.", "r²SCAN can choose the wrong magnetic order, or give one to a crystal that really has none."], "caution": "The crystal's structure or ground state is in some doubt; see the notes after the results.", "structure": {"cell": {"a": 6.328, "b": 15.426, "c": 8.396, "beta": 106.71}, "sites": [["Ru", "4e", 0.1197, 0.1359, 0.3783], ["P", "4e", 0.1513, 0.0445, 0.7218], ["P", "4e", 0.21, 0.1594, 0.0165], ["P", "4e", 0.4082, 0.614, 0.2031], ["O", "4e", 0.0594, 0.0044, 0.344], ["O", "4e", 0.0667, 0.1488, 0.1293], ["O", "4e", 0.1761, 0.0728, 0.9077], ["O", "4e", 0.1842, 0.2341, 0.9027], ["O", "4e", 0.1863, 0.123, 0.6268], ["O", "4e", 0.1978, 0.6634, 0.1392], ["O", "4e", 0.3609, 0.5172, 0.2506], ["O", "4e", 0.4445, 0.1118, 0.4064], ["O", "4e", 0.4649, 0.1531, 0.1198]], "relaxed_in": "r²SCAN", "starting_structure": "a calculated one from the Materials Project"}, "values": {"sites": {"Ru": {"isomer_shift_mm_per_s": -0.69, "quadrupole_coupling_mm_per_s": -1.57, "Vzz_1e21_V_per_m2": -20.3, "asymmetry": 0.12, "Vzz_axis": "at 67° to its shortest bond (to O)", "contact_hyperfine_field_T": null}}}, "ground_state": {"method": "r²SCAN", "program": "dft", "energy_above_hull_meV_per_atom": 12, "magnetic_order": "ferromagnetic", "kind_of_order_is_decided_in_this_method": false}, "notes_on_the_results": {"notes": ["At Ru the calculation gives a contact hyperfine field of −23.0 T, counted as positive along the crystal's net spin moment.", "By Löwdin's projections, Ru's d orbitals hold 6.33 electrons, and dxy + dx²−y² − (dxz + dyz)/2 − dz² is −0.67, with z along the axis of Vzz. These counts move charge from anions to cations, so they compare only between sites with like neighbours, and to about 0.03 electron. A positive imbalance makes Vzz more positive, but uneven p orbitals, which aren't counted, often outweigh it.", "The remaining notes are on the crystal's structure and ground state.", "The crystal lies 12 meV per atom above another structure of this formula, one from the Materials Project in space group P-1.", "The magnetic order is undecided, since the lowest states are too close to rank with confidence.", "The gap depends on the order: in r²SCAN and on the same k-points, another state, with opposed spins and no net moment, has a gap that is 0.07 eV wider.", "Without a U, the gap in r²SCAN of a compound with moments on an open d shell can be several times too narrow.", "The ground state leaves out spin–orbit coupling, which is strong on Ru, and can change or remove the moments, and with them the order and any gap."]}, "run_times": {"this_property": ["r²SCAN single point with electric field gradients (52 atoms, 60 k-points, spin-polarised): 2.1 min on 16 vCPUs (AMD EPYC).", "r²SCAN single point (52 atoms, 60 k-points, spin-polarised): 2.6 min on 16 vCPUs (AMD EPYC).", "Together these used 77 vCPU-minutes."]}}